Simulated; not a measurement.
{"formula": "BiCu2O4", "space_group": "Fddd", "property": "relaxed structure and formation energy", "method": {"name": "r²SCAN+U (U = 3 eV on Cu)", "program": "dft", "known_error": "On oxides, oxysalts and halides of mono- and divalent Cu in our tests, each left out of the fit of its elements' energies, it missed measured formation enthalpies by 0.02 eV per atom on average. Its competing phases and elements may have used one too. Put on one zero, their energies agreed within 0.13 meV per atom in nine of ten, but about one magnetic run in fifty ended in another state."}, "notes": ["A learned potential took the relaxation's first steps, and DFT finished it. No distortion of lower symmetry was looked for, except any that an order of spins or orbitals brings, so the crystal may be unstable against one.", "The values with spin–orbit coupling rest on a further run, with no atom moved and the spins started along c. All the others leave it out. In our tests on four compounds of Pb, formation energies lay 0.12 eV per atom below measured enthalpies on average without the coupling, and 0.03 below with it.", "The hull is built from a list of measured and predicted phases of these elements, in the same method. Most of those were relaxed by a learned potential and then loosely by DFT, which in a few left the potential's cell as it was.", "The energies of the metals with a U, and of O₂, F₂ and Cl₂, each have a shift that is fitted to measured formation enthalpies.", "The states at the Fermi level are averaged over about 0.1 eV.", "The formation energy is relative to rhombohedral Bi, Cu's fitted energy and O₂'s fitted energy.", "r²SCAN+U can choose the wrong magnetic order, or give one to a crystal that really has none."], "caution": "Some of these results are doubtful; see the notes after them.", "values": {"formation_energy_eV_per_atom": -0.866, "energy_above_hull_meV_per_atom": 113, "band_gap_eV": 0.0, "states_at_fermi_level_per_eV_per_atom": 0.27, "unenhanced_sommerfeld_coefficient_mJ_per_K2_per_mol_of_atoms": 0.64, "density_g_per_cm3": 7.95, "volume_Å3_per_atom": 11.93, "magnetic_order": "antiferromagnetic", "kind_of_order_is_decided_in_this_method": true, "net_moment_μB_per_formula_unit": 0.0, "formation_energy_with_spin_orbit_eV_per_atom": -0.796, "band_gap_with_spin_orbit_eV": 0.0, "states_at_fermi_level_with_spin_orbit_per_eV_per_atom": 0.27, "dimensions_of_bonding": 3, "is_polar": false, "nearest_neighbours_Å": {"Cu–O": 1.94, "Bi–O": 2.23}, "neighbours": {"Bi": "8 O (4 at 2.23 and 4 at 2.70 Å)", "Cu": "6 O (2 at 1.94, 2 at 1.96 and 2 at 2.58 Å)", "O": "3 Cu (1 at 1.94, 1 at 1.96 and 1 at 2.58 Å, the nearest two 93° apart) and 2 Bi at 2.23 and 2.70 Å"}, "shortest_distances_of_other_pairs_Å": {"Cu–Cu": 2.84, "Bi–Cu": 3.09, "Bi–Bi": 3.92}, "lowest_mixture_of_other_formulas": [{"formula": "CuO", "space_group": "C2/c", "share_of_atoms": 0.571, "formation_energy_eV_per_atom": -0.813, "structure_is_from": "the Materials Project"}, {"formula": "BiO2", "space_group": "C2/c", "share_of_atoms": 0.429, "formation_energy_eV_per_atom": -1.199, "structure_is_from": "the Materials Project"}], "energy_above_that_mixture_meV_per_atom": 113}, "structure": {"origin_choice": 2, "cell": {"a": 6.754, "b": 9.121, "c": 10.845}, "sites": [["Bi", "8a", 0.125, 0.125, 0.125], ["Cu", "16d", 0.5, 0.5, 0.5], ["O", "32h", 0.0342, 0.29, 0.9846]], "relaxed_in": "r²SCAN+U (U = 3 eV on Cu)", "before_relaxation": {"source": "a calculated one from the Alexandria database", "space_group": "Fddd", "origin_choice": 2, "cell": {"a": 6.512, "b": 9.295, "c": 11.98}, "sites": [["Bi", "8a", 0.125, 0.125, 0.125], ["Cu", "16d", 0.5, 0.5, 0.5], ["O", "32h", 0.0367, 0.2979, 0.9899]]}}, "notes_on_the_results": {"notes": ["Another structure of this formula, one from our own calculations in space group I4_1/a, lies 93 meV per atom below the crystal. That structure has a formation energy of −0.958 eV per atom and 11.6 Å³ per atom, and is listed with 14 atoms in its primitive cell. On its own mesh of k-points, that structure's gap is 0.5 eV in r²SCAN+U (a full calculation may find another magnetic order, and a gap that differs by about 1 eV).", "Occupations of the d shells' natural orbitals, out of 1 for each spin, with U = 3 eV on Cu: Cu, majority 1.00 × 3, 0.99, 0.96 and minority 1.00, 0.99 × 2, 0.98, 0.39.", "The electrons with a U may settle in several states, and this is the lowest that a search found in this cell.", "It has no gap, as the valence and conduction bands overlap, by at least 0.29 eV.", "With spin–orbit coupling it has no gap, as the valence and conduction bands overlap by at least 0.31 eV. Without it there is none, as they overlap by at least 0.29 eV. The two overlaps come from different k-points, so a change in them needn't all be the coupling's.", "The crystal comes out as a metal with its U, which suits insulators: a U favours moments, and an order of charges or orbitals that would open a gap can be missed."]}, "run_times": {"relaxation_and_ground_state": ["The learned potential PET-MAD, first guess at the structure, which DFT may not use (14 atoms): 15 s on 4 vCPUs (AMD EPYC).", "r²SCAN+U single point, 9 runs: from 13 s (14 atoms, 5×5×5 k-mesh, light settings) to 31 s (14 atoms, 128 k-points, spin-polarised, light settings) on 4 vCPUs (AMD EPYC), summing to 2.9 min.", "r²SCAN+U single point, 17 runs (spin-polarised): from 8 s (14 atoms, 5×5×5 k-mesh, light settings) to 71 s (28 atoms, 288 k-points) on 16 vCPUs (AMD EPYC), summing to 5.4 min.", "r²SCAN+U search for the lowest filling of the orbitals, 2 runs (spin-polarised, light settings): 9 s (14 atoms, 3×3×3 k-mesh) and 48 s (28 atoms, 12 k-points) on 4 vCPUs (AMD EPYC).", "r²SCAN+U relaxation, 3 runs (spin-polarised): from 14 s (14 atoms, 245 k-points, 2 steps) to 84 s (28 atoms, 120 k-points, 7 steps) on 16 vCPUs (AMD EPYC), summing to 2.3 min.", "r²SCAN+U single point with band energies, 3 runs (28 atoms, 288 k-points, spin-polarised): from 73 s (bands at 26 k-points) to 2.4 min (bands at 133 k-points) on 16 vCPUs (AMD EPYC), summing to 4.8 min.", "r²SCAN+U single point with density of states (28 atoms, 84 k-points, 672-point k-mesh for the density of states, spin-polarised): 92 s on 16 vCPUs (AMD EPYC).", "r²SCAN+U+SOC single point with density of states (28 atoms, 84 k-points, 672-point k-mesh for the density of states): 9.7 min on 32 vCPUs (AMD EPYC).", "r²SCAN+U+SOC single point with band energies (28 atoms, 84 k-points, bands at 13 k-points): 5.7 min on 16 vCPUs (AMD EPYC).", "Together these used 11 vCPU-hours."]}}